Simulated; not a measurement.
{"formula": "CrMn2Ru", "space_group": "Fm-3m", "property": "magnetic moments under pressure", "method": {"name": "r²SCAN, from cells of slightly less and more volume with the shape and atoms relaxed, at 0 K", "program": "dft", "known_error": "In our tests of r²SCAN on three strongly magnetic metals, the net moment's fall with pressure was within 12% of the measured one in two of them, but three times too small in YFe₂, and in 29 crystals whose d ln m/d ln V was 1 or more, another meta-GGA found no magnetic order in half, and typically differed by a factor of two in the rest."}, "notes": ["r²SCAN can give V, Cr or Mn moments that are too large, or that the real metal lacks, and may then make it far too soft. In one test, on ten metals in which a third or more of the atoms were of those elements and had at least 1 μB, three bulk moduli were 24 to 43% below the measured ones, and the rest within 18%.", "The remaining notes are on the crystal's structure and ground state.", "r²SCAN can give a metal moments that are too large, or that the real one lacks, and can choose the wrong order.", "r²SCAN's large moments on Mn made several metals' volumes over 5% too large in our tests."], "values": {"log_moment_slope_with_log_volume": 0.74, "hydrostatic_bulk_modulus_GPa": 143}, "structure": {"cell": {"a": 6.037}, "sites": [["Cr", "4a", 0, 0, 0], ["Mn", "8c", 0.25, 0.25, 0.25], ["Ru", "4b", 0.5, 0.5, 0.5]], "relaxed_in": "r²SCAN", "starting_structure": "a calculated one from the Alexandria database"}, "ground_state": {"method": "r²SCAN", "program": "dft", "energy_above_hull_meV_per_atom": 0, "magnetic_order": "ferrimagnetic"}, "notes_on_the_results": {"notes": ["With 2% less and more volume (steps of 0.02 in ln V), and the shape and atoms relaxed, in the same magnetic order, the pressure changes by +3.00 and −2.74 GPa, which is a bulk modulus of 143 GPa.", "The integral of the spin density's size, which is 2.84 μB per atom, changes by −1.51% when squeezed and by +1.47% when stretched, so d ln m/d ln V is 0.74. The net moment changes by 0.000 and +0.001 μB per formula unit."]}, "run_times": {"this_property": ["r²SCAN relaxation in a fixed cell, 3 runs (4 atoms, 16×16×16 k-mesh, spin-polarised, 1 step): 4 to 16 s each on 16 vCPUs, summing to 30 s."]}}